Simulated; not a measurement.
{"formula": "SrTiIrO6", "space_group": "P312", "property": "electric field gradients and quadrupole couplings", "method": {"name": "r²SCAN", "program": "dft", "known_error": "These runs use the DFT code's usual PAW data, as the ground state did."}, "notes": ["The gradients are for atoms at rest. Vzz is the tensor's principal value of largest size. A coupling is the size of eQVzz/h, for the isotope's tabulated quadrupole moment Q (Stone, IAEA, INDC(NDS)-0833, 2021).", "Spin–orbit coupling is left out, which can move the gradients at and beside Ir. In our tests it moved some heavy elements' by next to nothing, and Bi's in Bi₂Se₃ by over half.", "The gradients are those of the magnetic state, whose order, uneven filling of the orbitals or slight distortion can give a site a gradient or an asymmetry that the structure's symmetry forbids. Where it makes a site's atoms differ, the largest is given. An NQR line leaves out the hyperfine field of that order, which would split it.", "The gradient at Ir depends on how its open d shell is filled, which spin–orbit coupling, left out here, can change. In our tests on four salts of Fe with nearly degenerate d orbitals, the splittings were mostly 1.6 to 3 times too large.", "The remaining notes are on the crystal's structure and ground state.", "With spin–orbit coupling a gap in r²SCAN is usually too narrow, so it needn't be nearer the real one than the gap without.", "The magnetic orders were compared without spin–orbit coupling, which is strong on Ir, and can change which is lowest.", "r²SCAN can choose the wrong magnetic order, or give one to a crystal that really has none."], "caution": "The crystal's structure or ground state is in some doubt; see the notes after the results.", "values": {"sites": {"Sr": {"Vzz_1e21_V_per_m2": -4.65, "asymmetry": 0.04, "isotope": "87Sr", "quadrupole_coupling_size_MHz": 34.3, "highest_NQR_line_MHz": 5.72}, "Ti": {"Vzz_1e21_V_per_m2": 1.05, "asymmetry": 0.0, "isotope": "49Ti", "quadrupole_coupling_size_MHz": 6.26, "highest_NQR_line_MHz": 1.34}, "Ir": {"Vzz_1e21_V_per_m2": 1.99, "asymmetry": 0.43, "Vzz_axis": "along c", "isotope": "191Ir", "quadrupole_coupling_size_MHz": 39.2, "highest_NQR_line_MHz": 20.2}, "O": {"Vzz_1e21_V_per_m2": 6.62, "asymmetry": 0.26, "isotope": "17O", "quadrupole_coupling_size_MHz": 4.1, "highest_NQR_line_MHz": 1.21}}}, "structure": {"cell": {"a": 5.158, "c": 5.371}, "sites": [["Sr", "1a", 0, 0, 0], ["Ti", "1d", "1/3", "2/3", 0.5], ["Ir", "1f", "2/3", "1/3", 0.5], ["O", "6l", 0.3787, 0.0051, 0.6996]], "relaxed_in": "r²SCAN", "starting_structure": "a calculated one from the Alexandria database"}, "ground_state": {"method": "r²SCAN", "program": "dft", "energy_above_hull_meV_per_atom": 39, "magnetic_order": "antiferromagnetic", "kind_of_order_is_decided_in_this_method": null}, "notes_on_the_results": {"notes": ["By Löwdin's projections in the DFT code, Ir's d orbitals hold 6.52 electrons, and dxy + dx²−y² − (dxz + dyz)/2 − dz² is 0.00, with z along the axis of Vzz. These counts move charge from anions to cations, so they compare only between sites with like neighbours, and to about 0.03 electron. A positive imbalance makes Vzz more positive, but uneven p orbitals, which aren't counted, often outweigh it.", "The gradient at Ir is less sure than the known error says.", "The remaining notes are on the crystal's structure and ground state.", "The magnetic order is undecided, since the states that were compared may fill their orbitals differently.", "Without a U, the gap in r²SCAN of a compound with moments on an open d shell can be several times too narrow.", "We don't give a verdict on whether the magnetic order is decided, which is in doubt."]}, "run_times": {"this_property": ["r²SCAN single point with electric field gradients (18 atoms, 175 k-points, spin-polarised): 85 s on 4 vCPUs (Intel Xeon).", "r²SCAN single point (18 atoms, 175 k-points, spin-polarised): 26 s on 16 vCPUs (AMD EPYC).", "Together these used 13 vCPU-minutes."]}}